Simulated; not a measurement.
{"material": "amorphous H₃₄Si₃₄N₃₂ at 2.326 g/cm³", "family": "covalent amorphous films", "design": {"base": "Si", "second": "H", "second_percent": 34, "third": "N", "third_percent": 32, "fourth": null, "fourth_percent": 0, "packing": 92}, "nominal_atomic_percent": {"H": 34.0, "N": 32.0, "Si": 34.0}, "method": "One cell of this glass, which learned potentials quenched from the melt and DFT then relaxed. One cell's values scatter about the glass's. Springs hindered gas molecules from forming while it was hot, and where there is Si they also hinder any O from bonding to C or H. The density is an input. So fast a quench leaves far more dangling bonds than a real film has, and the composition may really crystallise or unmix. VASP then calculated the cells in r²SCAN+rVV10 at one k-point, without spin. A cell counts as relaxed if no force is over 0.15 eV/Å. A learned potential proposes how the ions follow a strain or a field, and directions in which it slides are pinned. That can leave one cell's modulus a fifth too high. The moduli are Voigt's averages, an upper bound. Neighbours are counted within 0.4 Å of the sum of their covalent radii but not across four-membered rings, and their means are over the atoms other than hydrogen. The mean bond length averages each kind of bond's median, and leaves out bonds to hydrogen. The formation energy is from the elements' crystals and molecules, whose runs had their own cutoff and k-meshes, with no correction. The electrons' responses are plain r²SCAN's. The spectrum is of independent electrons on a finer mesh, with the empty bands raised by HSE06's shift. The index is at 633 nm, from ε∞ in a finite field, with that spectrum's dispersion. A defect's absorption can pull a cell's index below √ε∞.", "check_against_measurements": {"summary": "Against measurements on deposited films, at their measured densities, this method's mean error, and its root-mean-square error in a change, were: Young's modulus 15% high and 31% (9 cases, and 4 with no value); index 31% high and 76% (10 cases, and 7 with no value); dielectric constant κ 4% low and 23% (13 cases, and 1 with no value). Over amorphous materials of all sorts, they were 1% high and 2% for 50 bond lengths, and 1% high and 13% for 53 coordination numbers. The index did no better than predicting no change. No formation energy or thermal conductivity was compared.", "properties": {"Young's modulus": {"bar": "missed, with an error in a change of 31%, against a bar of 22% and 143% for predicting no change", "least_change_taken_as_resolved": "37%"}, "dielectric constant κ": {"bar": "missed, with an error in a change of 23%, against a bar of 15% and 40% for predicting no change", "least_change_taken_as_resolved": "27%"}, "mean bond length": {"bar": "missed, with an error in a change of 2.7% among films, against a bar of 2% and 22% for predicting no change", "least_change_taken_as_resolved": "4%"}, "mean coordination number": {"bar": "missed, with an error in a change of 13% (15% among films), against a bar of 10% and 69% for predicting no change", "least_change_taken_as_resolved": "17%"}}, "failed": {"refractive index": "an error in a change of 76%, against a bar of 3.5% and 18% for predicting no change"}}, "atoms_in_the_cell": {"H": 44, "N": 42, "Si": 44}, "density_g_per_cm3": 2.326, "youngs_modulus_gpa": 112.135, "mean_coordination": 3.512, "mean_bond_length_angstrom": 1.758, "formation_energy_ev_per_atom": -0.598, "pressure_gpa": 2.321, "bulk_modulus_gpa": 86.066, "shear_modulus_gpa": 43.705, "failures": [], "structure_from_the_learned_potential": {"cubic_cell_side_angstrom": 11.008, "positions_angstrom": {"H": [[8.468, 8.297, 10.041], [8.586, 0.721, 10.594], [10.267, 2.619, 9.042], [9.338, 3.513, 0.011], [0.001, 1.9, 4.958], [6.768, 10.04, 6.847], [9.945, 7.561, 1.839], [2.55, 1.713, 6.227], [6.768, 7.912, 0.366], [8.559, 9.349, 6.077], [4.78, 9.263, 8.232], [7.252, 4.94, 0.093], [9.072, 0.514, 5.296], [3.541, 0.206, 8.132], [0.664, 8.86, 5.663], [10.741, 1.451, 2.028], [0.467, 2.801, 6.992], [1.502, 9.472, 0.255], [2.309, 7.881, 9.81], [2.488, 8.777, 2.273], [0.322, 9.084, 3.046], [2.913, 10.748, 1.04], [6.467, 3.183, 5.255], [9.44, 3.022, 5.369], [8.417, 6.818, 3.007], [5.423, 5.326, 5.141], [1.239, 0.604, 2.548], [0.005, 4.337, 0.052], [1.327, 5.781, 9.659], [7.261, 2.896, 9.143], [0.05, 10.659, 4.355], [6.74, 8.993, 9.13], [9.447, 7.357, 5.215], [10.613, 5.034, 8.706], [1.935, 7.047, 2.776], [2.085, 1.904, 4.336], [4.811, 8.668, 10.225], [2.203, 10.677, 5.478], [7.778, 5.656, 9.635], [4.034, 3.417, 5.348], [5.535, 7.081, 9.379], [1.533, 3.646, 4.932], [0.029, 3.085, 3.682], [1.278, 1.937, 0.531]], "N": [[4.088, 5.063, 9.252], [5.996, 0.446, 8.84], [2.4, 4.616, 7.129], [5.365, 1.086, 1.459], [8.727, 9.265, 3.53], [6.518, 5.137, 2.559], [4.951, 9.249, 1.54], [5.001, 3.675, 0.532], [7.568, 1.541, 6.89], [2.279, 9.318, 7.668], [4.544, 7.21, 3.638], [3.86, 7.036, 7.302], [7.26, 1.137, 3.908], [3.04, 2.445, 2.046], [1.76, 3.194, 9.346], [9.174, 7.053, 7.923], [10.748, 5.189, 6.136], [3.532, 10.923, 3.458], [9.776, 1.614, 1.765], [2.507, 4.715, 0.547], [8.558, 4.304, 7.478], [9.672, 1.99, 8.511], [4.307, 9.195, 5.617], [6.836, 7.554, 5.156], [8.874, 10.329, 8.402], [4.244, 2.624, 7.883], [7.507, 10.918, 1.736], [1.053, 6.962, 7.661], [2.035, 6.455, 5.149], [9.446, 4.511, 2.451], [5.047, 1.049, 5.623], [0.542, 0.408, 9.715], [10.923, 8.807, 9.379], [6.434, 5.902, 7.409], [4.714, 6.369, 0.881], [10.07, 9.978, 0.922], [7.467, 2.818, 1.5], [8.031, 5.157, 4.944], [6.027, 9.837, 4.022], [3.535, 5.024, 3.065], [3.536, 1.415, 10.344], [0.134, 0.107, 6.904]], "Si": [[9.038, 0.316, 0.912], [1.279, 4.534, 10.39], [1.402, 8.25, 8.71], [2.933, 6.517, 3.727], [9.138, 3.17, 1.423], [5.917, 10.54, 0.927], [10.517, 0.587, 5.352], [4.97, 5.885, 2.585], [1.317, 9.974, 6.4], [10.619, 6.104, 7.694], [9.272, 8.619, 8.858], [7.335, 0.036, 7.751], [1.075, 3.919, 6.284], [9.179, 4.355, 5.889], [8.133, 5.403, 3.212], [3.926, 2.235, 6.213], [2.411, 4.081, 2.138], [3.434, 9.863, 2.09], [0.307, 6.289, 4.616], [8.204, 2.711, 8.024], [8.405, 8.346, 5.024], [5.29, 7.915, 0.514], [2.462, 1.231, 3.112], [1.745, 1.653, 10.186], [4.998, 6.228, 8.321], [2.401, 6.294, 6.8], [0.156, 4.435, 3.097], [7.492, 10.435, 3.454], [6.644, 1.746, 5.431], [4.076, 5.033, 10.979], [3.139, 3.82, 8.448], [5.831, 9.989, 9.735], [10.332, 0.412, 8.387], [6.812, 1.511, 2.283], [4.4, 1.173, 8.814], [0.271, 9.95, 10.656], [6.53, 4.17, 1.093], [4.198, 2.146, 0.802], [6.638, 5.927, 5.68], [7.955, 5.779, 8.199], [4.653, 10.657, 4.728], [3.833, 8.765, 7.177], [5.433, 8.318, 4.595], [10.047, 8.926, 2.363]]}}, "structure_relaxed_by_dft": {"cubic_cell_side_angstrom": 11.008, "positions_angstrom": {"H": [[8.46, 8.328, 10.054], [8.607, 0.774, 10.579], [10.291, 2.672, 8.924], [9.4, 3.549, 0.036], [10.919, 1.942, 4.953], [6.773, 10.052, 6.849], [9.901, 7.541, 1.786], [2.522, 1.622, 6.151], [6.763, 7.536, 2.021], [8.422, 9.445, 6.011], [4.919, 9.275, 7.859], [7.291, 4.967, 0.138], [9.006, 0.521, 5.372], [3.442, 0.219, 8.115], [0.502, 8.854, 5.674], [10.747, 1.443, 2.085], [0.5, 2.773, 7.014], [1.537, 9.511, 0.24], [2.363, 7.931, 9.757], [2.571, 8.742, 2.18], [0.326, 9.087, 3.006], [2.965, 10.734, 0.941], [6.429, 3.193, 5.253], [9.395, 3.017, 5.431], [8.403, 6.766, 2.99], [5.399, 5.3, 5.193], [1.246, 0.556, 2.417], [0.005, 4.435, 0.053], [1.344, 5.856, 9.631], [7.254, 2.886, 9.221], [10.976, 10.696, 4.334], [6.689, 9.127, 9.058], [9.403, 7.396, 5.26], [10.617, 5.049, 8.694], [1.945, 7.041, 2.721], [2.003, 1.845, 4.274], [6.518, 8.083, 10.786], [2.092, 10.611, 5.32], [7.714, 5.718, 9.686], [3.952, 3.4, 5.32], [5.351, 7.271, 9.368], [1.513, 3.606, 4.938], [0.081, 2.996, 3.669], [1.219, 2.004, 0.526]], "N": [[4.076, 5.106, 9.243], [5.916, 0.45, 8.841], [2.368, 4.63, 7.116], [5.386, 1.085, 1.378], [8.719, 9.253, 3.503], [6.518, 4.992, 2.632], [5.041, 9.289, 1.518], [4.999, 3.69, 0.517], [7.504, 1.551, 6.921], [2.267, 9.324, 7.566], [4.546, 7.158, 3.614], [3.835, 7.05, 7.221], [7.252, 1.142, 3.899], [3.035, 2.453, 2.009], [1.741, 3.262, 9.362], [9.17, 7.069, 7.947], [10.724, 5.177, 6.133], [3.542, 10.946, 3.356], [9.798, 1.6, 1.767], [2.516, 4.788, 0.547], [8.503, 4.326, 7.528], [9.666, 2.02, 8.455], [4.187, 9.178, 5.434], [6.797, 7.564, 5.126], [8.871, 10.358, 8.407], [4.176, 2.616, 7.851], [7.539, 10.933, 1.723], [1.044, 6.976, 7.632], [1.999, 6.466, 5.107], [9.451, 4.443, 2.518], [5.017, 1.046, 5.574], [0.521, 0.441, 9.706], [10.945, 8.832, 9.349], [6.417, 5.994, 7.437], [4.833, 6.338, 0.922], [10.072, 9.969, 0.892], [7.484, 2.794, 1.457], [8.019, 5.185, 4.991], [6.032, 9.844, 4.0], [3.515, 4.993, 3.077], [3.492, 1.475, 10.324], [0.126, 0.129, 6.877]], "Si": [[9.057, 0.32, 0.887], [1.29, 4.617, 10.388], [1.431, 8.273, 8.666], [2.924, 6.505, 3.703], [9.152, 3.149, 1.431], [5.984, 10.555, 0.759], [10.452, 0.619, 5.355], [4.988, 5.787, 2.622], [1.258, 9.955, 6.33], [10.61, 6.122, 7.681], [9.266, 8.659, 8.871], [7.253, 0.029, 7.824], [1.047, 3.913, 6.287], [9.14, 4.36, 5.942], [8.131, 5.356, 3.253], [3.878, 2.21, 6.184], [2.395, 4.085, 2.117], [3.504, 9.855, 1.992], [0.261, 6.325, 4.553], [8.153, 2.714, 8.057], [8.358, 8.37, 5.016], [5.729, 7.807, 0.988], [2.435, 1.211, 3.033], [1.718, 1.709, 10.187], [4.951, 6.329, 8.329], [2.381, 6.3, 6.748], [0.164, 4.375, 3.136], [7.491, 10.441, 3.423], [6.624, 1.747, 5.433], [4.106, 5.089, 10.981], [3.129, 3.85, 8.437], [5.518, 9.877, 9.662], [10.317, 0.437, 8.363], [6.813, 1.493, 2.249], [4.351, 1.152, 8.801], [0.291, 9.967, 10.641], [6.538, 4.151, 1.088], [4.205, 2.153, 0.765], [6.609, 5.955, 5.705], [7.922, 5.821, 8.244], [4.627, 10.668, 4.645], [3.822, 8.784, 7.037], [5.403, 8.321, 4.522], [10.033, 8.906, 2.336]]}}, "run_times": ["melt and quenches on learned NEPs in LAMMPS, and an anneal on PET-MAD-S 1.6, 6 runs (130 to 131 atoms): 3,680 to 7,688 s each on 4 vCPUs (AMD EPYC, Intel Xeon).", "r²SCAN+rVV10 relaxation in VASP, 6 runs (130 to 131 atoms): 403 to 1,788 s each on 16 vCPUs (AMD EPYC, Intel Xeon).", "r²SCAN response to a field in VASP, 4 runs (130 to 131 atoms): 883 to 1,765 s each on 16 vCPUs (AMD EPYC).", "r²SCAN+rVV10 force constants in VASP, 3 runs (130 to 131 atoms): 649 to 857 s each on 16 vCPUs (AMD EPYC, Intel Xeon).", "r²SCAN+rVV10 elastic constants in VASP, 6 runs (130 to 131 atoms): 666 to 2,318 s each on 16 vCPUs (AMD EPYC, Intel Xeon).", "HSE06 levels in VASP, 4 runs (130 to 131 atoms): 73 to 127 s each on 16 vCPUs (AMD EPYC, Intel Xeon).", "r²SCAN optical spectrum in VASP, 4 runs (130 to 131 atoms): 494 to 860 s each on 16 vCPUs (AMD EPYC, Intel Xeon).", "r²SCAN+rVV10 force constants in VASP, with no result: 322 s on 16 vCPUs (Intel Xeon)."]}